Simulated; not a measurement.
{"formula": "PbZrO3", "space_group": "Amm2", "property": "core-level binding energy in X-ray photoemission", "of": {"line": "Pb 4f7/2"}, "method": {"name": "HSE06 without the valence electrons' spin–orbit coupling, with a core electron taken out of one atom in a supercell of 40 atoms, and the valence electrons relaxed (ΔSCF)", "program": "dft", "known_error": "In our tests without moments, this calculation in HSE06 put 15 measured lines of elements past Ti too low by 0.4 to 2.8 eV, so only differences between one element's crystals should be set against measurements."}, "notes": ["The hole leaves the supercell charged. The DFT code adds 0.45 eV for its periodic images, with the electrons' permittivity of 5.3 to 5.7 that it gives in r²SCAN.", "Counted from the valence band's top, an energy tells as much of that top as of the atom's charge, and a spectrum that is counted from the Fermi level would lie higher.", "The energies are the calculation's own, with no measured line to set their scale. In the supercell, the DFT code's search for a lower state of the electrons was off. Satellites, vibrations and surfaces are left out.", "The remaining notes are on the crystal's structure and ground state.", "A real form can lie above another if it is made at high pressure or temperature. DFT can also misrank two forms, as r²SCAN puts rutile above anatase, and hcp Co above bcc.", "The gap in r²SCAN is typically 20 to 30% too narrow, by our tests.", "With spin–orbit coupling a gap in r²SCAN is usually too narrow, so it needn't be nearer the real one than the gap without."], "caution": "The crystal's structure or ground state is in some doubt; see the notes after the results.", "structure": {"cell": {"a": 4.134, "b": 5.894, "c": 6.024}, "sites": [["Pb", "2a", 0, 0, 0], ["Zr", "2b", 0.5, 0, 0.4408], ["O", "2a", 0, 0, 0.389], ["O", "4e", 0.5, 0.2342, 0.1516]], "relaxed_in": "r²SCAN", "starting_structure": "a calculated one from the Materials Project"}, "values": {"binding_energy_from_the_valence_band_top_eV": 135.04, "counted_from": "the valence band's top"}, "ground_state": {"method": "r²SCAN", "program": "dft", "energy_above_hull_meV_per_atom": 41, "magnetic_order": "none"}, "notes_on_the_results": {"notes": ["The same calculation in plain r²SCAN gives 136.61 eV. Part of that difference is the core's own, and alike in all of the element's crystals.", "The remaining notes are on the crystal's structure and ground state.", "Another structure of this formula, a measured one (COD 2003071) in space group Pbam, lies 8 meV per atom below the crystal."]}, "run_times": {"this_property": ["HSE06 single point (5 atoms, 72 k-points): 9 s on 16 vCPUs (AMD EPYC).", "r²SCAN DFPT permittivity and Born charges with their ground state (5 atoms, 128 k-points, further k-points of its own for the field's response): 14 s on 4 vCPUs (AMD EPYC).", "pydefect, image-charge correction: 2 s on 4 vCPUs (AMD EPYC).", "HSE06 ΔSCF core-level binding energy from a ground state and a spin-polarised core-hole run (40 atoms, 9 k-points): 8.7 min on 16 vCPUs (AMD EPYC).", "r²SCAN single point (5 atoms, 72 k-points): 5 s on 4 vCPUs (AMD EPYC).", "r²SCAN ΔSCF core-level binding energy from a ground state and a spin-polarised core-hole run (40 atoms, 9 k-points): 34 s on 16 vCPUs (AMD EPYC).", "Together these used 2.5 vCPU-hours."]}}